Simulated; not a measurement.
{"formula": "CaO", "space_group": "Fm-3m", "property": "sound speeds, the Debye temperature, and rough estimates of the thermal conductivity", "method": {"name": "Christoffel's equation for sound, starting from the crystal as relaxed in vdW-DF3-opt2", "program": "VASP 6.6.1", "run_in": "vdW-DF3-opt2", "by_quantity": ["Debye temperature, longitudinal speed of sound, transverse speed of sound: vdW-DF3-opt2, from the elastic constants"], "in_general": "The elastic constants, from strained cells in the ground state's own method, give the speeds and the Debye temperature. Cahill's model gives the conductivity of a glass, and Slack's formula a rough one for the crystal, with no scattering calculated and the anharmonicity guessed from Poisson's ratio. In our test on 51 measured crystals, with r²SCAN's elastic constants, Slack's was typically off by a factor of 2.6, either way. The ground state's own program gives the stresses. Our own scripts fit the elastic constants to them, and apply the published formulas."}, "structure": {"cell": {"a": 4.781}, "sites": [["Ca", "4a", 0, 0, 0], ["O", "4b", 0.5, 0.5, 0.5]], "relaxed_in": "vdW-DF3-opt2", "starting_structure": "a measured one from the Crystallography Open Database"}, "values": {"longitudinal_sound_speed_of_a_polycrystal_in_km/s": 8.08, "shear_sound_speed_of_a_polycrystal_in_km/s": 4.88, "Debye_mean_of_the_sound_speeds_in_km/s": 5.39, "highest_sound_speed_in_any_direction_in_km/s": 8.23, "lowest_sound_speed_in_any_direction_in_km/s": 4.76, "acoustic_impedance_of_a_polycrystal_in_MRayl": 27.6, "Debye_temperature_from_the_elastic_constants_in_K": 672, "least_lattice_thermal_conductivity_at_300_K_by_Cahill's_model_in_W/(m_K)": 1.33, "lattice_thermal_conductivity_at_300_K_by_Slack's_formula_in_W/(m_K)": 77.6}, "notes_on_the_results": {"notes": ["Sound, from the elastic constants by VASP's vdW-DF3-opt2: in a polycrystal 8.08 km/s lengthwise and 4.88 in shear, from a bulk modulus of 115 GPa, a shear modulus of 81.1 GPa and a density of 3.41 g/cm³. Its acoustic impedance is 27.6 MRayl.", "The three waves' speeds in km/s are 8.23, 4.76 and 4.76 along a. Over all directions they range from 4.76 to 8.23.", "Debye temperature: 672 K, from a mean speed of 5.39 km/s, which is over the single crystal's directions and weights the slowest waves most.", "Cahill's model gives 1.33 W/(m K) at 300 K for the conductivity that its lattice would have as a glass, which is roughly the least that it could have.", "Slack's formula gives 78 W/(m K) at 300 K, for 2 atoms in the primitive cell and a Grüneisen parameter of 1.34, which is only guessed from Poisson's ratio, 0.21. No scattering of phonons was calculated."]}, "run_times": {"this_calculation": ["The learned potential PET-OMat, finite-difference Hessian to precondition DFT's relaxation, 2 runs (2 atoms): 1 s each on 4 vCPUs (AMD EPYC).", "VASP, vdW-DF3-opt2 relaxation in a fixed cell for the elastic constants, 2 runs (2 atoms, 9×9×9 k-mesh, 1 step): 15 to 23 s each on 16 vCPUs.", "Together these used 10 vCPU-minutes."]}}